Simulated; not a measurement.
{"series": "Ions by the loss of PH3 from AlMeₙ(PH3), in the gas", "what_changes": "the number of Me ligands, n", "about": "These values are gathered from the members' own records, and the series may have further members that aren't given here. A pair of members is compared in the methods that have both. The methods disagree on it if two put it in opposite orders, each by more than any stated margin, and it's otherwise too close to tell if one is within that margin. Signs are counted likewise. A percentage is null where the mean size is within the margin. Agreement between methods doesn't show that they're right.", "quantities": [{"quantity": "the threshold at 0 K of dissociative ionisation, in eV", "methods_and_checks": ["A threshold is the least energy that an electron has to bring for the parts at rest, with no barrier or resonance calculated, and a negative one means that the step gives out energy. Single points in PySCF, in a triple-zeta basis with diffuse functions (quadruple zeta for CCSD(T)), on ωB97X-D3(BJ) structures, with a shared spin–orbit shift and, unless the value is vertical, zero-point energy. A member may never have been made. Each ion has the lowest form that any start reached. Other isomers weren't searched for, and may lie lower. The check that follows covers only the members that are marked as within it. On 16 measured thresholds of dissociative ionisation (of halomethanes, three hydrides and three carbonyls), ωB97M-V is off by a mean of 0.25 eV (2.1%), which passes the limit of 3% that was set beforehand, as do its trends."], "members": [{"member": "e⁻ + Al(PH3) → Al⁺ + PH3 + 2 e⁻", "ωB97M-V": 5.89, "PBE0-D3(BJ)": 6.53, "r²SCAN-D4": 6.62, "B2GP-PLYP-D3(BJ)": 6.19, "CCSD(T)": 6.23}, {"member": "e⁻ + AlMe(PH3) → AlMe⁺ + PH3 + 2 e⁻", "ωB97M-V": 7.82, "PBE0-D3(BJ)": 7.82, "r²SCAN-D4": 7.7, "B2GP-PLYP-D3(BJ)": 7.8, "CCSD(T)": 7.94}, {"member": "e⁻ + AlMe2(PH3) → AlMe2⁺ + PH3 + 2 e⁻", "ωB97M-V": 6.32, "PBE0-D3(BJ)": 6.7, "r²SCAN-D4": 6.78, "B2GP-PLYP-D3(BJ)": 6.51, "CCSD(T)": 6.57}, {"member": "e⁻ + AlMe3(PH3) → AlMe3⁺ + PH3 + 2 e⁻", "ωB97M-V": 9.26, "PBE0-D3(BJ)": 9.22, "r²SCAN-D4": 9.11, "B2GP-PLYP-D3(BJ)": 9.29, "CCSD(T)": 9.38}], "agreement": {"margin": 0.05, "all methods": {"on_each_member's_sign": {"agree": 4, "disagree": 0}, "on_each_pair's_order": {"agree": 6, "disagree": 0}}, "PBE0-D3(BJ) against ωB97M-V": {"on_each_member's_sign": {"agree": 4, "disagree": 0}, "on_each_pair's_order": {"agree": 6, "disagree": 0}, "mean_difference": 0.245, "mean_absolute_difference_as_percent_of_the_mean_size": 3.6, "mean_absolute_difference_in_changes_between_members_as_percent_of_their_mean_size": 20.8}, "r²SCAN-D4 against ωB97M-V": {"on_each_member's_sign": {"agree": 4, "disagree": 0}, "on_each_pair's_order": {"agree": 6, "disagree": 0}, "mean_difference": 0.23, "mean_absolute_difference_as_percent_of_the_mean_size": 5.0, "mean_absolute_difference_in_changes_between_members_as_percent_of_their_mean_size": 27.7}, "B2GP-PLYP-D3(BJ) against ωB97M-V": {"on_each_member's_sign": {"agree": 4, "disagree": 0}, "on_each_pair's_order": {"agree": 6, "disagree": 0}, "mean_difference": 0.125, "mean_absolute_difference_as_percent_of_the_mean_size": 1.8, "mean_absolute_difference_in_changes_between_members_as_percent_of_their_mean_size": 9.6}, "CCSD(T) against ωB97M-V": {"on_each_member's_sign": {"agree": 4, "disagree": 0}, "on_each_pair's_order": {"agree": 6, "disagree": 0}, "mean_difference": 0.208, "mean_absolute_difference_as_percent_of_the_mean_size": 2.8, "mean_absolute_difference_in_changes_between_members_as_percent_of_their_mean_size": 6.8}}}, {"quantity": "the threshold at 0 K of dissociative attachment, with the electron on what remains, in eV", "methods_and_checks": ["A threshold is the least energy that an electron has to bring for the parts at rest, with no barrier or resonance calculated, and a negative one means that the step gives out energy. Single points in PySCF, in a triple-zeta basis with diffuse functions (quadruple zeta for CCSD(T)), on ωB97X-D3(BJ) structures, with a shared spin–orbit shift and, unless the value is vertical, zero-point energy. A member may never have been made. Each ion has the lowest form that any start reached. Other isomers weren't searched for, and may lie lower. Thresholds of attachment aren't checked against measurements."], "members": [{"member": "e⁻ + Al(PH3) → Al⁻ + PH3", "ωB97M-V": -0.08, "PBE0-D3(BJ)": -0.06, "r²SCAN-D4": -0.13, "B2GP-PLYP-D3(BJ)": 0.01, "CCSD(T)": -0.17}, {"member": "e⁻ + AlMe2(PH3) → AlMe2⁻ + PH3", "ωB97M-V": -0.6, "PBE0-D3(BJ)": -0.27, "r²SCAN-D4": -0.2, "B2GP-PLYP-D3(BJ)": -0.4, "CCSD(T)": -0.59}, {"member": "e⁻ + AlMe3(PH3) → AlMe3⁻ + PH3", "ωB97M-V": 0.56, "PBE0-D3(BJ)": 0.47, "r²SCAN-D4": 0.39, "B2GP-PLYP-D3(BJ)": 0.56, "CCSD(T)": 0.44}], "agreement": {"margin": 0.05, "all methods": {"on_each_member's_sign": {"agree": 2, "disagree": 0, "too_close_to_tell": 1}, "on_each_pair's_order": {"agree": 3, "disagree": 0}}, "PBE0-D3(BJ) against ωB97M-V": {"on_each_member's_sign": {"agree": 3, "disagree": 0}, "on_each_pair's_order": {"agree": 3, "disagree": 0}, "mean_difference": 0.0867, "mean_absolute_difference_as_percent_of_the_mean_size": 35.5, "mean_absolute_difference_in_changes_between_members_as_percent_of_their_mean_size": 36.2}, "r²SCAN-D4 against ωB97M-V": {"on_each_member's_sign": {"agree": 3, "disagree": 0}, "on_each_pair's_order": {"agree": 3, "disagree": 0}, "mean_difference": 0.06, "mean_absolute_difference_as_percent_of_the_mean_size": 50.0, "mean_absolute_difference_in_changes_between_members_as_percent_of_their_mean_size": 49.1}, "B2GP-PLYP-D3(BJ) against ωB97M-V": {"on_each_member's_sign": {"agree": 2, "disagree": 0, "too_close_to_tell": 1}, "on_each_pair's_order": {"agree": 3, "disagree": 0}, "mean_difference": 0.0967, "mean_absolute_difference_as_percent_of_the_mean_size": 23.4, "mean_absolute_difference_in_changes_between_members_as_percent_of_their_mean_size": 17.2}, "CCSD(T) against ωB97M-V": {"on_each_member's_sign": {"agree": 3, "disagree": 0}, "on_each_pair's_order": {"agree": 3, "disagree": 0}, "mean_difference": -0.0667, "mean_absolute_difference_as_percent_of_the_mean_size": 17.7, "mean_absolute_difference_in_changes_between_members_as_percent_of_their_mean_size": 11.2}}}]}